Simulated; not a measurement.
{"formula": "Er5Ge3C", "space_group": "P6_3/mcm", "property": "electron–phonon coupling and superconductivity", "method": {"name": "An attempt at harmonic phonons and their coupling to the electrons by linear response in r²SCAN, without spin–orbit coupling", "program": "our DFT code", "known_error": "In our tests, several metals that have been made had an imaginary phonon in PBEsol, and of the 48 that didn't, three had one in r²SCAN."}, "notes": ["The remaining notes are on the crystal's structure and ground state.", "Er is calculated as trivalent, with its 4f electrons held in the core, so their moment and levels are left out. Its PAW file is pslibrary's, regenerated with an added f projector that was set by agreement with VASP."], "structure": {"cell": {"a": 8.357, "c": 6.41}, "sites": [["Er", "4d", "1/3", "2/3", 0], ["Er", "6g", 0.2199, 0, 0.25], ["Ge", "6g", 0.5895, 0, 0.25], ["C", "2b", 0, 0, 0]], "relaxed_in": "r²SCAN", "starting_structure": "a calculated one from the Materials Project"}, "values": {"electron_phonon_coupling_lambda": null, "superconducting_temperature_without_4f_moments_K": null}, "ground_state": {"method": "r²SCAN", "program": "our DFT code", "energy_above_hull_meV_per_atom": 15, "magnetic_order_without_4f_moments": "none"}, "notes_on_the_results": {"notes": ["No value is given. In r²SCAN it has an imaginary harmonic phonon, of 2.2i meV at q = (0.5, 0, 0) in the reciprocal axes of the cell that is given. The crystal may distort, or be held by its atoms' own motion, or the functional may be wrong. A mode this small can also come from too few k-points. In that phonon, Er has 52% of the atoms' mean square displacement and Ge 46%. That displacement is 60% along c and 40% in the plane of a and b. Of the mean square motion between Er and its nearest neighbours (Er, Ge and C), 1% is along the bonds and the rest across them."]}, "run_times": {"this_property": ["Our DFT code, r²SCAN single point, 2 runs (18 atoms): 15 s (36 k-points) and 37 s (288 k-points) on 4 vCPUs (AMD EPYC).", "Our DFT code, r²SCAN relaxation (18 atoms, 150 k-points, 3 steps): 11 s on 16 vCPUs (AMD EPYC).", "Our DFT code, r²SCAN DFPT electron–phonon coupling with its ground state, Boltzmann resistivity and Eliashberg equations, completed despite an imaginary phonon (18 atoms, 6×6×6 k-mesh, 2×2×2 q-mesh, 14×14×14 fine k- and q-mesh): 21 min on 60 vCPUs (Intel Xeon).", "Together these used 21 vCPU-hours."]}}